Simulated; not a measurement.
{"formula": "Sr2Pd4ZnGe3", "space_group": "P-4m2", "property": "electric field gradients and quadrupole couplings", "method": {"name": "r²SCAN", "program": "our DFT code", "known_error": "In our tests on 74 crystals, 83 quadrupole couplings of various elements lay typically 10% from the measured ones, and within 25% four times in five, though small ones can be far off."}, "notes": ["The gradients are for atoms at rest. Vzz is the tensor's principal value of largest size. A coupling is the size of eQVzz/h, for the isotope's tabulated quadrupole moment Q (Stone, IAEA, INDC(NDS)-0833, 2021). A site's number counts its element's sites in the structure's order."], "caution": "Some of these results are doubtful; see the notes after them.", "structure": {"cell": {"a": 4.418, "c": 10.091}, "sites": [["Sr", "2g", 0, 0.5, 0.251], ["Pd", "1a", 0, 0, 0], ["Pd", "1b", 0.5, 0.5, 0], ["Pd", "2g", 0, 0.5, 0.6267], ["Zn", "1c", 0.5, 0.5, 0.5], ["Ge", "1d", 0, 0, 0.5], ["Ge", "2g", 0, 0.5, 0.8767]], "relaxed_in": "r²SCAN", "starting_structure": "a calculated one from the Alexandria database"}, "values": {"sites": {"Sr": {"Vzz_1e21_V_per_m2": -0.93, "asymmetry": 0.02, "isotope": "87Sr", "quadrupole_coupling_size_MHz": 6.83, "highest_NQR_line_MHz": 1.14}, "Pd1": {"Vzz_1e21_V_per_m2": 4.94, "asymmetry": 0.0, "isotope": "105Pd", "quadrupole_coupling_size_MHz": 78.9, "highest_NQR_line_MHz": 23.7}, "Pd2": {"Vzz_1e21_V_per_m2": 5.04, "asymmetry": 0.0, "isotope": "105Pd", "quadrupole_coupling_size_MHz": 80.5, "highest_NQR_line_MHz": 24.1}, "Pd3": {"Vzz_1e21_V_per_m2": 7.41, "asymmetry": 0.33, "isotope": "105Pd", "quadrupole_coupling_size_MHz": 118, "highest_NQR_line_MHz": 34.7}, "Zn": {"Vzz_1e21_V_per_m2": 3.35, "asymmetry": 0.0, "Vzz_axis": "along c", "isotope": "67Zn", "quadrupole_coupling_size_MHz": 9.88, "highest_NQR_line_MHz": 2.96}, "Ge1": {"Vzz_1e21_V_per_m2": -5.67, "asymmetry": 0.0, "isotope": "73Ge", "quadrupole_coupling_size_MHz": 26.9, "highest_NQR_line_MHz": 4.48}, "Ge2": {"Vzz_1e21_V_per_m2": 0.53, "asymmetry": 0.84, "isotope": "73Ge", "quadrupole_coupling_size_MHz": 2.49, "highest_NQR_line_MHz": 0.39}}}, "ground_state": {"method": "r²SCAN", "program": "our DFT code", "energy_above_hull_meV_per_atom": 20, "magnetic_order": "none"}, "notes_on_the_results": {"notes": ["The gradient at Pd1, Pd2 and Pd3 is what is left of large parts that cancel. In our repeats of gradients over 0.3 × 10²¹ V/m² that passed our other checks, our DFT code's and VASP's sizes differed by over a quarter at 3 of 36 sites of Pd and 12 of 55 of Pt.", "At Sr, Pd1, Pd2, Pd3, Ge1 and Ge2, a coarser mesh of k-points may change the gradient by up to a quarter, or by 0.04 × 10²¹ V/m² where it is small.", "Where the asymmetry is near 1, Vzz's sign and axis say little."]}, "run_times": {"this_property": ["Our DFT code, r²SCAN single point with electric field gradients, 2 runs (10 atoms): 19 s (968 k-points) and 35 s (2,028 k-points) on 16 vCPUs (AMD EPYC)."]}}